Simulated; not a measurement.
{"formula": "Cu3WTe4", "space_group": "P-43m", "property": "optical response and colour of a metal", "method": {"name": "r²SCAN+rVV10", "program": "dft", "known_error": "In our tests on 21 metals, its reflectance near 633 nm missed the measured one by 4 percentage points in the median, but by 19 to 28 in copper, TiN and AuAl₂, and in an earlier test by 38 in VN."}, "notes": ["The spectrum is that of independent particles, without local fields or spin–orbit coupling. The free electrons' damping isn't calculated, but taken as 0.1 eV. The transitions between bands are smeared by 0.1 eV, and their lifetimes, which would smooth peaks and dips, are left out.", "A reflectance is a flat surface's at normal incidence, and the colour is that of its mirror reflection in daylight. They and ε are means over polarisations. The film is free-standing and has that mean ε, and the sunlight is AM1.5G. The sphere is far smaller than the wavelength, and a value for a range is a mean over photon energy. The dip is the lowest clear local minimum from 390 to 750 nm, and its place is only rough.", "The lowest plasmon is taken as the first energy at which ε₁ rises through zero with an ε₂ under 2, or under 5 if that zero is sharp. The strongest peak of energy loss can lie far higher. Over 8 eV ε₁ often grazes zero, so the plasmon can be many eV wide, and another zero could have counted. Its energy hasn't been tested against measurement.", "The remaining notes are on the crystal's structure and ground state.", "The magnetic orders were compared without spin–orbit coupling, which is strong on W, and can change which is lowest.", "r²SCAN+rVV10 can give a metal moments that are too large, or that the real one lacks, and can choose the wrong order."], "values": {"unscreened_plasma_energy_of_free_electrons_eV": 1.77, "lowest_plasmon_eV": 16.35, "interband_onset_eV": null, "reflectance_percent": {"450 nm": 33, "550 nm": 46, "633 nm": 44, "650 nm": 44}, "permittivity_at_633_nm": {"ε1": 17, "ε2": 14}, "dip_in_reflectance": {"wavelength_nm": 430, "reflectance_percent": 31}, "interband_ε2": {"0.5 eV": 14, "0.75 eV": 5.5, "1 eV": 1.8, "1.25 eV": 0.02, "1.5 eV": 0.33, "2 eV": 14, "3 eV": 9.0, "5 eV": 9.9}, "colour_CIELAB": {"L*": 72, "a*": -6, "b*": 12, "C*": 13}, "sunlight_absorbed_by_an_opaque_piece_percent": 64, "daylight_through_a_10_nm_film_percent": 28, "absorption_of_a_small_sphere_in_water_um2_per_um3": {"400 to 700 nm": 12, "700 to 1350 nm": 1.4}, "mean_interband_ε2_from_800_to_2500_nm": 3.3}, "structure": {"cell": {"a": 5.826}, "sites": [["Cu", "3c", 0, 0.5, 0.5], ["W", "1b", 0.5, 0.5, 0.5], ["Te", "4e", 0.2391, 0.2391, 0.2391]], "relaxed_in": "r²SCAN+rVV10", "starting_structure": "a guess, made by putting other elements into another crystal's structure, and relaxing or resizing it with learned potentials"}, "ground_state": {"method": "r²SCAN+rVV10", "program": "dft", "energy_above_hull_meV_per_atom": 77, "magnetic_order": "ferromagnetic"}, "notes_on_the_results": {"notes": ["The mean ε₁ first rises through zero at 0.83 eV, but with an ε₂ of 4.7 that is too damped to count as a plasmon. With such a loss a zero counts only if its width is under a fifth of its energy, and this one's width is 0.38 eV. The lowest zero that is sharp, or has little loss, is the plasmon at 16.35 eV.", "Up to 8 eV, the mean ε₂ of the transitions between bands has local peaks of 17 at 2.2 eV, 12 at 3.2 eV, 11 at 5.2 eV and 8.2 at 6.8 eV. It is already over 1 at 0.3 eV, the lowest energy that is looked at, so no onset is given. But it falls under 1 higher up. Counting only energies below 5 eV, it stays there longest from 1.06 eV, and that stretch ends at 1.57 eV. A clear window, in which it stays under 1 just above the plasmon, is looked for only where the plasmon lies under 5 eV.", "Between 0.5 and 5 eV, a small sphere of it in water absorbs with its most prominent peak at 3.94 eV, where its cross-section for each volume is 37 μm² per μm³ and ε is 2.2 + 6.2i. The sphere's plasmon needs ε₁ near −3.5 and a small ε₂.", "r²SCAN+rVV10 puts the filled d bands of Cu too high, so any transitions from them begin too low, in a true metal by some tenths of an eV. These are the figures of the magnetic order that is given, and can change much with that order. The plasma energy and colour can be far off if the moments are false."]}, "run_times": {"this_property": ["r²SCAN+rVV10 single point with independent-particle optics (8 atoms, 432 k-points, 130 bands, k·p interpolation between the k-points, spin-polarised): 1.8 min on 4 vCPUs (AMD EPYC)."]}}